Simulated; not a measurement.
{"formula": "YFeNi4", "space_group": "P-6m2", "property": "relaxed structure and formation energy", "method": {"name": "r²SCAN", "program": "dft", "known_error": "On magnetic metals in our tests, it missed measured formation enthalpies by 0.08 eV per atom and volumes by 2% on average. Its competing phases and elements may have used any of our builds. Put on one zero, their energies agreed within 0.13 meV per atom in nine of ten, but about one magnetic run in fifty ended in another state."}, "notes": ["A learned potential took the relaxation's first steps, and DFT finished it. No distortion of lower symmetry was looked for, except any that an order of spins or orbitals brings, so the crystal may be unstable against one.", "The hull is built from a list of measured and predicted phases of these elements, in the same method. Most of those were relaxed by a learned potential and then loosely by DFT, which in a few left the potential's cell as it was.", "In our tests the cohesive energies of 22 transition metals missed by 0.4 eV per atom on average, and a compound carries its elements' errors in proportion.", "The states at the Fermi level are averaged over about 0.1 eV.", "A label such as Ni1 counts that element's sites, in the structure's order.", "The relaxed crystal is itself among the listed phases, one from the Materials Project.", "r²SCAN puts the magnetic metals Cr, Fe and Co too low in energy beside many of their compounds, so one that has been made can seem unstable, most of all where that element is among its competing phases. In our tests, the formation energies of CoSb, Co₂P, Zr₂Co, HfCo₂, FeGe, FeSi and Cr₃Si lay about 0.1 to 0.2 eV per atom above measured ones, but those of Pt's alloys with Cr or Fe (CrPt₃, FePt, FePt₃ and Fe₃Pt) lay about as far below.", "r²SCAN can give a metal moments that are too large, or that the real one lacks, and can choose the wrong order."], "values": {"formation_energy_eV_per_atom": -0.227, "energy_above_hull_meV_per_atom": 56, "cohesive_energy_eV_per_atom": 4.79, "band_gap_eV": 0.0, "states_at_fermi_level_per_eV_per_atom": 0.72, "unenhanced_sommerfeld_coefficient_mJ_per_K2_per_mol_of_atoms": 1.7, "density_g_per_cm3": 7.69, "volume_Å3_per_atom": 13.66, "magnetic_order": "ferromagnetic", "kind_of_order_is_decided_in_this_method": true, "net_moment_μB_per_formula_unit": 4.42, "dimensions_of_bonding": 3, "is_polar": false, "nearest_neighbours_Å": {"Ni–Ni": 2.4, "Fe–Ni": 2.41, "Y–Fe": 2.85}, "neighbours": {"Y": "3 Fe at 2.85 Å and 15 Ni (3 at 2.85 and 12 at 3.14 Å)", "Fe": "9 Ni (6 at 2.41 and 3 at 2.85 Å) and 3 Y at 2.85 Å", "Ni1": "6 Ni at 2.40 Å, 3 Y at 2.85 Å and 3 Fe at 2.85 Å", "Ni2": "6 Ni (2 at 2.40, 2 at 2.45 and 2 at 2.49 Å), 2 Fe at 2.41 Å and 4 Y at 3.14 Å [icosahedron]"}, "shortest_distances_of_other_pairs_Å": {"Y–Y": 3.87, "Fe–Fe": 3.87}, "lowest_mixture_of_other_formulas": [{"formula": "Y2Ni7", "space_group": "R-3m", "share_of_atoms": 0.45, "formation_energy_eV_per_atom": -0.335, "structure_is_from": "the Materials Project"}, {"formula": "Y2FeNi9", "space_group": "Cmmm", "share_of_atoms": 0.4, "formation_energy_eV_per_atom": -0.284, "structure_is_by_analogy": true}, {"formula": "Fe8Ni", "space_group": "I4/mmm", "share_of_atoms": 0.15, "formation_energy_eV_per_atom": -0.044, "structure_is_from": "Alexandria"}], "energy_above_that_mixture_meV_per_atom": 44}, "measured": ["Measured on YFeNi4 (P6/mmm): saturation moment per atom 0.597 μB.", "Measured on YFeNi4 (alloy, P6/mmm): saturation moment per atom 0.6667 μB (4 K, magnetometry up to 21 kOe)."], "structure": {"cell": {"a": 4.942, "c": 3.874}, "sites": [["Y", "1a", 0, 0, 0], ["Fe", "1c", "1/3", "2/3", 0], ["Ni", "1e", "2/3", "1/3", 0], ["Ni", "3k", 0.5015, 0.4985, 0.5]], "relaxed_in": "r²SCAN", "before_relaxation": {"source": "a calculated one from the Materials Project", "space_group": "P-6m2", "cell": {"a": 4.949, "c": 3.924}, "sites": [["Y", "1a", 0, 0, 0], ["Fe", "1c", "1/3", "2/3", 0], ["Ni", "1e", "2/3", "1/3", 0], ["Ni", "3k", 0.5004, 0.4996, 0.5]]}}, "notes_on_the_results": {"notes": ["The formation energy is relative to hcp Y (ferromagnetic in r²SCAN, unlike the real metal; the moments lower that metal by about 40 meV per Y atom), ferromagnetic bcc Fe and ferromagnetic fcc Ni.", "The crystal lies 56 meV per atom above another structure of this formula, one built by analogy with a form of YNi₄Si, in space group Cmmm. That structure has a formation energy of −0.283 eV per atom and 13.6 Å³ per atom, and is listed with 6 atoms in its primitive cell. On its own mesh of k-points, that structure's gap is zero in r²SCAN."]}, "run_times": {"relaxation_and_ground_state": ["The learned potential PET-OMat, first guess at the structure, which DFT may not use (6 atoms): 9 s on 4 vCPUs (AMD EPYC).", "r²SCAN single point, 11 runs: from 6 s (6 atoms, 441 k-points, light settings) to 50 s (12 atoms, 240 k-points, spin-polarised, light settings) on 4 vCPUs (Intel Xeon), summing to 3.8 min.", "r²SCAN single point, 2 runs (spin-polarised): 12 s (12 atoms, 504 k-points) and 25 s (24 atoms, 108 k-points, light settings) on 16 vCPUs.", "r²SCAN relaxation, 2 runs (spin-polarised): 8 s (6 atoms, 640 k-points, 6 steps) and 28 s (12 atoms, 252 k-points, 4 steps) on 16 vCPUs.", "r²SCAN single point with band energies (6 atoms, 1,300 k-points, bands at 213 k-points, spin-polarised): 11 s on 16 vCPUs (AMD EPYC).", "Together these used 38 vCPU-minutes."]}}